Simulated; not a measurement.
{"formula": "CsSH", "space_group": "I4/m", "property": "surface energy and band edges", "of": {"face": "(1 0 1)", "termination": "Cs, with CsS2H at 0.14 Å beneath it as cut"}, "method": {"name": "r²SCAN+rVV10 on a slab, with HSE06 for the band edges that are marked so", "program": "our DFT code", "known_error": "In our tests on ten faces, ionisation energies were on average 0.4 eV off in HSE06 and 0.8 in r²SCAN, and up to 1.1 and 1.7 too low (MgO), and seven faces' affinities 0.3 and 0.4 eV off on average, and up to 0.9 and 1.2; the surface energy is untested."}, "notes": ["The band edges are the crystal's own, and leave out the face's states in the gap.", "The cut breaks 16.1 Cs–S (3.62 to 3.70 Å) bonds per nm², for the two new faces together.", "The slab is bare and stoichiometric. A learned potential (PET-OMat) chose its cut and starting positions, from which r²SCAN+rVV10 relaxed it, with its middle held. A reconstruction may have been missed.", "The remaining notes are on the crystal's structure and ground state.", "The gap in r²SCAN+rVV10 is typically 20 to 30% too narrow, by our tests."], "caution": "The crystal's structure or ground state is in some doubt; see the notes after the results.", "values": {"surface_energy_J_per_m2": 0.27, "ionisation_energy_eV": 4.83, "electron_affinity_eV": 1.02, "ionisation_energy_hse06_eV": 5.27, "electron_affinity_hse06_eV": 0.71, "gap_at_face_eV": 3.63, "filled_surface_states_above_valence_top_eV": 0.18, "tensile_surface_stress_averaged_over_directions_N_per_m": 0.2, "outer_atoms_move_out_from_slab_middle_A": {"Cs": -0.04}}, "structure": {"cell": {"a": 8.164, "c": 9.072}, "sites": [["Cs", "4d", 0, 0.5, 0.25], ["Cs", "4e", 0, 0, 0.2317], ["H", "8h", 0.2592, 0.418, 0], ["S", "8h", 0.2519, 0.7415, 0]], "relaxed_in": "r²SCAN+rVV10", "starting_structure": "a calculated one from the Materials Project", "slab": {"atoms": 36, "thickness_A": 18.2, "surface_cell": {"a": 7.34, "b": 7.34, "gamma": 67.6}}}, "ground_state": {"method": "r²SCAN+rVV10", "program": "our DFT code", "energy_above_hull_meV_per_atom": 0, "magnetic_order": "none"}, "notes_on_the_results": {"notes": ["Another cut of this face gives 0.26 J/m².", "The remaining notes are on the crystal's structure and ground state.", "Only estimates put some other structures of this formula higher, so one may still be lower. They rest partly on a stored DFT result in VASP's r²SCAN, shifted by a fit to the scale of our DFT code's r²SCAN+rVV10, and partly on a structure that a learned potential relaxed, and DFT didn't."]}, "run_times": {"this_property": ["The learned potential PET-OMat, first guess at the structure, which DFT may not use (12 atoms): 9 s on 4 vCPUs (AMD EPYC).", "The learned potential PET-OMat, screening and relaxations of candidate slabs, 3 runs (at most 128 atoms): from 52 s (1 face) to 10 min (12 faces) on 16 vCPUs (AMD EPYC), summing to 13 min.", "Our DFT code, r²SCAN+rVV10 relaxation in a fixed cell, 12 runs (cell with vacuum): from 15 s (24 atoms, 9 k-points, 4 steps) to 48 s (72 atoms, 6 k-points, 5 steps) on 16 vCPUs, summing to 5.1 min.", "Our DFT code, r²SCAN+rVV10 single point, 15 runs (cell with vacuum): from 8 s (24 atoms, 9 k-points) to 32 s (72 atoms, 6 k-points) on 16 vCPUs (AMD EPYC), summing to 3.5 min.", "Our DFT code, r²SCAN+rVV10 single point, 7 runs: from 6 s (12 atoms, 45 k-points) to 25 s (24 atoms, 4 k-points, cell with vacuum) on 4 vCPUs, summing to 1.7 min.", "Our DFT code, r²SCAN+rVV10 single point with band energies, 6 runs (cell with vacuum): from 30 s (36 atoms, 9 k-points, bands at 13 k-points) to 76 s (72 atoms, 6 k-points, bands at 17 k-points) on 16 vCPUs (AMD EPYC), summing to 4.5 min.", "Our DFT code, r²SCAN+rVV10 single point with band energies, 2 runs (12 atoms, bands at 1 k-point): 4 s (16 k-points) and 4 s (3×3×3 k-mesh) on 4 vCPUs (AMD EPYC).", "Our DFT code, HSE06 single point, 7 runs: from 8 s (12 atoms, 16 k-points) to 34 s (24 atoms, 4 k-points, cell with vacuum) on 16 vCPUs (AMD EPYC), summing to 2.8 min.", "Together these used 7.7 vCPU-hours.", "These runs were for 6 cuts of its faces together."]}}